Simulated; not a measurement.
{"formula": "V7Zn", "space_group": "R-3m", "property": "Bader charges", "method": {"name": "r²SCAN, with Bader's analysis of the density", "program": "our DFT code", "known_error": "In our tests on over 100 crystals, our DFT code's and VASP's mean charges of an element differed by 0.01 e in the median, and by about 0.3 e at most, in perchlorates, where our DFT code's match a calculation with all the electrons."}, "notes": ["Sites are numbered by element in the order of the structure's list, and are given only where an element's atoms differ by 0.05 e or more.", "A Bader charge is not an oxidation state: in a salt it's usually smaller, and in an alloy it also counts how the atoms share the space.", "Our own script averages the atoms' charges, and gives any maximum of the density on a bond between two like atoms of a non-metal or metalloid to those atoms.", "Electrons between the atoms, as in an electride, count as an atom's unless the density has a maximum there."], "caution": "The crystal's structure or ground state is in some doubt; see the notes after the results.", "structure": {"cell": {"a": 8.544, "c": 10.158}, "sites": [["V", "6c", 0, 0, 0.1232], ["V", "18h", 0.163, 0.837, 0.9567], ["V", "18h", 0.1648, 0.8352, 0.2052], ["Zn", "6c", 0, 0, 0.3761]], "relaxed_in": "r²SCAN", "starting_structure": "a calculated one from the Alexandria database"}, "values": {"mean_charges_e": {"V": 0.12, "Zn": -0.82}, "charges_of_unlike_sites_e": {"V1": 0.06, "V2": 0.12, "V3": 0.14}, "mean_basin_volumes_Å3": {"V": 13.0, "Zn": 15.7}}, "ground_state": {"method": "r²SCAN", "program": "our DFT code", "energy_above_hull_meV_per_atom": 24, "magnetic_order": "ferrimagnetic", "kind_of_order_is_decided_in_this_method": false}, "notes_on_the_results": {"notes": ["The remaining notes are on the crystal's structure and ground state.", "The magnetic order is undecided, since the lowest states are too close to rank with confidence. DFT often gives a metal weak moments that the real one lacks, so this one's may not be real."]}, "run_times": {"this_property": ["Our DFT code, r²SCAN single point with Bader charges (16 atoms, 432 k-points, spin-polarised): 69 s on 16 vCPUs (AMD EPYC)."]}}